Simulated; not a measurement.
{"material": "CaHfO₃/La₀.₅Bi₀.₅ScO₃ on CaZr₀.₇₅Hf₀.₂₅O₃(001)", "family": "junctions of perovskite oxides", "design": {"substrate": "CaZr0.75Hf0.25O3", "face": "001", "first": "CaHfO3", "second": "La0.5Bi0.5ScO3"}, "junction": "CaHfO₃/La₀.₅Bi₀.₅ScO₃ on CaZr₀.₇₅Hf₀.₂₅O₃(001)", "structure": "perovskite", "substrate": "CaZr₀.₇₅Hf₀.₂₅O₃", "face": "(001)", "method": {"program": "dft", "version": "0.2.0 for most permittivities and relaxations of superlattices", "settings": "PAW at 520 eV. Each layer is relaxed in r²SCAN as a strained bulk crystal. Its band edges are those of a dielectric-dependent hybrid, which is PBE0 with its share of exact exchange set once to the inverse of the layer's electronic permittivity in r²SCAN. r²SCAN adds the shifts from a finer k-mesh and from spin–orbit coupling. The potentials at the atoms of an r²SCAN superlattice line up the two layers, whose middles are held while the interfaces relax, and the barriers are the mean of its two interfaces'."}, "check_against_measurements": {"summary": "The barrier for holes was compared with five measured junctions (Schafranek et al., 2011; Treske et al., 2015; Baniecki et al., 2017; Kim et al., 2019; Hoffmann et al., 2026), which are too few for a verdict. Two of the five are photoemission values that their authors think 0.3 and 0.4 eV too small, and two more junctions were left out since laboratories disagree. Its mean error was 0.58 eV in a value, more than the measured values' mean size of 0.34 eV, and 0.43 eV in a change between two junctions, which beats predicting no change (0.73 eV) only through one of the five. Two barriers calculated as 1.1 eV were measured as 0.16 and 0.30 eV, and one calculated as −0.54 eV as 0.15 eV. HSE06, which hadn't been chosen beforehand, did better on the same five, with 0.37 eV in a value and 0.16 eV in a change. The barrier for electrons did worse than predicting no change, with a mean error of 1.2 eV on six junctions, whose values were derived from valence offsets and gaps, or from tunnelling fits that their authors call underestimates (Kim et al., 2017 and 2019; Cho et al., 2021). Alloys and the gaps are unchecked.", "properties": {"barrier for holes": {"bar": "missed, with too few cases, an error in a change of 0.43 eV, against a bar of 0.35 and 0.73 for predicting no change, and an error in a value of 0.58 eV, against a bar of 0.17", "least_change_taken_as_resolved": "0.75 eV"}}, "failed": {"barrier for electrons": "an error in a change of 0.83 eV, against a bar of 0.13 and 0.27 for predicting no change"}}, "warnings": "An alloy is one small ordered cell, the interfaces are undoped, and the atoms don't vibrate. Whether a layer could be grown, or would relax its strain, separate or take another structure, is untested. Each bulk layer keeps a centre of inversion, so a ferroelectric is calculated unpolarised. The superlattice's free planes can polarise. In five junctions with a titanate, barring their moves in the plane changed the r²SCAN line-up by up to 0.05 eV. Relaxed in the DFT code's r²SCAN, eleven alloys' lattice constants lay from 0.1% below to 0.8% above the interpolated ones, so an alloy's strains can be out by that much. Two B cations in equal amounts are in rock-salt order, whose gap may be far from a random alloy's. The layers share an AO plane at one interface and a BO₂ plane at the other, and the barriers are the mean of the two. Those planes leave no charge even where the cations' valences differ, so any electron gas is left out.", "definitions": "The barrier for electrons is the second layer's conduction edge less the first's, and that for holes is the first's valence edge less the second's. Of the four methods, the last is the result, and the only one that the check against measurements speaks of. The substrate only sets the lattice in the plane. Strain is positive under tension, against a lattice that in an alloy is interpolated linearly between calculated ones.", "barriers_from_the_first_layer_into_the_second_eV": {"r²SCAN": {"electrons": -0.62, "holes": -0.797}, "HSE06": {"electrons": -0.738, "holes": -1.059}, "dielectric-dependent hybrid": {"electrons": -0.924, "holes": -1.325}, "that hybrid with spin–orbit coupling": {"electrons": -1.564, "holes": -1.288}}, "calculated_alignment": "straddling (type I)", "layers": [{"material": "CaHfO₃", "is_an_ordered_model_of_an_alloy": false, "strains_along_the_cell_vectors_in_the_plane_percent": [0.41, 0.41], "principal_strains_in_the_plane_percent": [0.41, 0.41], "strain_along_the_growth_percent": -0.26, "mean_bonds_A": {"Hf–O": 2.085}, "mean_B_O_B_angles_degrees": {"in the plane": 147.6, "across the plane": 145.4}, "electronic_permittivity_r2scan": 4.09, "share_of_exact_exchange": 0.245, "orbitals_of_the_edges_r2scan": {"valence": {"O 2p": 0.985, "Hf 5p": 0.007, "Hf 4f": 0.008}, "conduction": {"O 2p": 0.033, "Hf 5d": 0.967}}, "gap_eV": {"r²SCAN": 4.935, "HSE06": 6.04, "dielectric-dependent hybrid": 6.745, "that hybrid with spin–orbit coupling": 6.676}, "structure_before_relaxing_A": {"symbols": ["O", "O", "O", "O", "O", "O", "O", "O", "O", "O", "O", "O", "Hf", "Hf", "Hf", "Hf", "Ca", "Ca", "Ca", "Ca"], "cell": [[5.664, 0.0, 0.0], [0.0, 5.664, 0.0], [0.0, 0.0, 7.957549]], "positions": [[1.2744, 1.5576, -0.198953], [4.1064, 1.2744, 0.198953], [1.5576, 4.3896, -0.198953], [4.3896, 4.1064, 0.198953], [0.283179, 0.0, 1.989387], [2.548821, 2.832, 1.989387], [1.2744, 1.5576, 4.177727], [4.1064, 1.2744, 3.779821], [1.5576, 4.3896, 4.177727], [4.3896, 4.1064, 3.779821], [-0.283179, 0.0, 5.968162], [3.115179, 2.832, 5.968162], [0.0, 0.0, 0.0], [2.832, 2.832, 0.0], [0.0, 0.0, 3.978774], [2.832, 2.832, 3.978774], [2.832, 0.0, 1.989387], [0.0, 2.832, 1.989387], [2.832, 0.0, 5.968162], [0.0, 2.832, 5.968162]]}, "structure_after_relaxing_A": {"symbols": ["O", "O", "O", "O", "O", "O", "O", "O", "O", "O", "O", "O", "Hf", "Hf", "Hf", "Hf", "Ca", "Ca", "Ca", "Ca"], "cell": [[5.664, 0.0, 0.0], [0.0, 5.664, 0.0], [0.0, 0.0, 7.956293]], "positions": [[1.139084, 1.691639, 7.525431], [3.971084, 1.140361, 0.430862], [1.692916, 4.523639, 7.525431], [4.524916, 3.972361, 0.430862], [0.582829, 0.210677, 1.989073], [2.249171, 3.042677, 1.989073], [1.139084, 1.691639, 4.409008], [3.971084, 1.140361, 3.547284], [1.692916, 4.523639, 4.409008], [4.524916, 3.972361, 3.547284], [5.081171, -0.210677, 5.967219], [3.414829, 2.621323, 5.967219], [-0.0, -0.0, -0.0], [2.832, 2.832, -0.0], [0.0, -0.0, 3.978146], [2.832, 2.832, 3.978146], [2.889941, -0.253155, 1.989073], [-0.057941, 2.578845, 1.989073], [2.774059, 0.253155, 5.967219], [0.057941, 3.085155, 5.967219]]}}, {"material": "La₀.₅Bi₀.₅ScO₃", "is_an_ordered_model_of_an_alloy": true, "strains_along_the_cell_vectors_in_the_plane_percent": [-0.89, -0.89], "principal_strains_in_the_plane_percent": [-0.89, -0.89], "strain_along_the_growth_percent": 0.95, "mean_bonds_A": {"Sc–O": 2.106}, "mean_B_O_B_angles_degrees": {"in the plane": 145.8, "across the plane": 147.3}, "electronic_permittivity_r2scan": 5.33, "share_of_exact_exchange": 0.188, "orbitals_of_the_edges_r2scan": {"valence": {"O 2p": 0.796, "La 5d": 0.007, "La 4f": 0.01, "Bi 6s": 0.167, "Bi 6p": 0.013}, "conduction": {"O 2s": 0.059, "O 2p": 0.148, "Sc 3d": 0.207, "La 5d": 0.021, "La 4f": 0.029, "Bi 6p": 0.521}}, "gap_eV": {"r²SCAN": 3.518, "HSE06": 4.243, "dielectric-dependent hybrid": 4.496, "that hybrid with spin–orbit coupling": 3.824}, "structure_before_relaxing_A": {"symbols": ["O", "O", "O", "O", "O", "O", "O", "O", "O", "O", "O", "O", "Sc", "Sc", "Sc", "Sc", "La", "Bi", "La", "Bi"], "cell": [[5.664, 0.0, 0.0], [0.0, 5.664, 0.0], [0.0, 0.0, 8.125585]], "positions": [[1.2744, 1.5576, -0.203145], [4.1064, 1.2744, 0.203145], [1.5576, 4.3896, -0.203145], [4.3896, 4.1064, 0.203145], [0.283192, 0.0, 2.031396], [2.548808, 2.832, 2.031396], [1.2744, 1.5576, 4.265938], [4.1064, 1.2744, 3.859647], [1.5576, 4.3896, 4.265938], [4.3896, 4.1064, 3.859647], [-0.283192, 0.0, 6.094189], [3.115192, 2.832, 6.094189], [0.0, 0.0, 0.0], [2.832, 2.832, 0.0], [0.0, 0.0, 4.062793], [2.832, 2.832, 4.062793], [2.832, 0.0, 2.031396], [0.0, 2.832, 2.031396], [2.832, 0.0, 6.094189], [0.0, 2.832, 6.094189]]}, "structure_after_relaxing_A": {"symbols": ["O", "O", "O", "O", "O", "O", "O", "O", "O", "O", "O", "O", "Sc", "Sc", "Sc", "Sc", "La", "Bi", "La", "Bi"], "cell": [[5.664, 0.0, 0.0], [0.0, 5.664, 0.0], [0.0, 0.0, 8.158475]], "positions": [[1.122583, 1.713457, 7.653768], [3.91398, 1.094735, 0.346103], [1.75002, 4.569265, 7.812372], [4.541417, 3.950543, 0.504707], [0.527378, 0.186286, 2.039619], [2.208145, 2.965126, 2.039619], [1.122583, 1.713457, 4.583945], [3.91398, 1.094735, 3.733135], [1.75002, 4.569265, 4.42534], [4.541417, 3.950543, 3.574531], [5.136622, -0.186286, 6.118856], [3.455855, 2.698874, 6.118856], [0.0, -0.0, 0.0], [2.832, 2.832, 0.0], [0.0, -0.0, 4.079238], [2.832, 2.832, 4.079238], [2.871675, -0.222926, 2.039619], [-0.060033, 2.647236, 2.039619], [2.792325, 0.222926, 6.118856], [0.060033, 3.016764, 6.118856]]}}], "superlattice": {"thicknesses_A": {"CaHfO₃": 21.9, "La₀.₅Bi₀.₅ScO₃": 26.5}, "atoms_held": [1, 3, 6, 8, 11, 14, 17, 20, 23, 26, 29, 31, 34, 36, 39, 42, 45, 48, 51, 53, 56, 59, 63, 66, 70, 73, 76, 79, 82, 85, 89, 92, 95, 98, 102, 105, 108, 111, 115, 118], "structure_before_relaxing_A": {"symbols": ["O", "O", "O", "O", "O", "O", "O", "O", "O", "O", "O", "O", "O", "O", "O", "O", "O", "O", "O", "O", "O", "O", "O", "O", "O", "O", "O", "O", "O", "O", "O", "O", "O", "Hf", "Hf", "Hf", "Hf", "Hf", "Hf", "Hf", "Hf", "Hf", "Hf", "Hf", "Ca", "Ca", "Ca", "Ca", "Ca", "Ca", "Ca", "Ca", "Ca", "Ca", "Ca", "O", "O", "O", "O", "O", "O", "O", "O", "O", "O", "O", "O", "O", "O", "O", "O", "O", "O", "O", "O", "O", "O", "O", "O", "O", "O", "O", "O", "O", "O", "O", "O", "O", "O", "O", "O", "O", "O", "O", "Sc", "Sc", "Sc", "Sc", "Sc", "Sc", "Sc", "Sc", "Sc", "Sc", "Sc", "Sc", "Sc", "La", "La", "La", "Bi", "Bi", "Bi", "La", "La", "La", "La", "Bi", "Bi", "Bi"], "cell": [[5.664, 0.0, 0.0], [0.0, 5.664, 0.0], [0.0, 0.0, 48.394849]], "positions": [[1.139084, 1.691639, 47.963988], [1.139084, 1.691639, 7.525431], [1.139084, 1.691639, 15.481724], [3.971084, 1.140361, 8.387155], [3.971084, 1.140361, 16.343448], [1.692916, 4.523639, 47.963988], [1.692916, 4.523639, 7.525431], [1.692916, 4.523639, 15.481724], [4.524916, 3.972361, 8.387155], [4.524916, 3.972361, 16.343448], [0.582829, 0.210677, 1.989073], [0.582829, 0.210677, 9.945366], [0.582829, 0.210677, 17.901659], [2.249171, 3.042677, 1.989073], [2.249171, 3.042677, 9.945366], [2.249171, 3.042677, 17.901659], [1.139084, 1.691639, 4.409008], [1.139084, 1.691639, 12.365301], [1.139084, 1.691639, 20.321594], [3.971084, 1.140361, 3.547284], [3.971084, 1.140361, 11.503577], [3.971084, 1.140361, 19.45987], [1.692916, 4.523639, 4.409008], [1.692916, 4.523639, 12.365301], [1.692916, 4.523639, 20.321594], [4.524916, 3.972361, 3.547284], [4.524916, 3.972361, 11.503577], [4.524916, 3.972361, 19.45987], [5.081171, 5.453323, 5.967219], [5.081171, 5.453323, 13.923512], [3.414829, 2.621323, 5.967219], [3.414829, 2.621323, 13.923512], [3.414829, 2.621323, 21.879805], [-0.0, -0.0, 0.0], [-0.0, -0.0, 7.956293], [-0.0, -0.0, 15.912586], [2.832, 2.832, 7.956293], [2.832, 2.832, 15.912586], [-0.0, -0.0, 3.978146], [-0.0, -0.0, 11.934439], [-0.0, -0.0, 19.890732], [2.832, 2.832, 3.978146], [2.832, 2.832, 11.934439], [2.832, 2.832, 19.890732], [2.889941, 5.410845, 1.989073], [2.889941, 5.410845, 9.945366], [2.889941, 5.410845, 17.901659], [5.606059, 2.578845, 1.989073], [5.606059, 2.578845, 9.945366], [5.606059, 2.578845, 17.901659], [2.774059, 0.253155, 5.967219], [2.774059, 0.253155, 13.923512], [0.057941, 3.085155, 5.967219], [0.057941, 3.085155, 13.923512], [0.057941, 3.085155, 21.879805], [1.122583, 1.713457, 23.414717], [1.122583, 1.713457, 31.573192], [1.122583, 1.713457, 39.731667], [3.91398, 1.094735, 24.265527], [3.91398, 1.094735, 32.424002], [3.91398, 1.094735, 40.582477], [3.91398, 1.094735, 0.346103], [1.75002, 4.569265, 23.573321], [1.75002, 4.569265, 31.731796], [1.75002, 4.569265, 39.890271], [4.541417, 3.950543, 24.424131], [4.541417, 3.950543, 32.582606], [4.541417, 3.950543, 40.741081], [4.541417, 3.950543, 0.504707], [0.527378, 0.186286, 25.959043], [0.527378, 0.186286, 34.117518], [0.527378, 0.186286, 42.275993], [2.208145, 2.965126, 25.959043], [2.208145, 2.965126, 34.117518], [2.208145, 2.965126, 42.275993], [1.122583, 1.713457, 28.503369], [1.122583, 1.713457, 36.661844], [1.122583, 1.713457, 44.820319], [3.91398, 1.094735, 27.652559], [3.91398, 1.094735, 35.811034], [3.91398, 1.094735, 43.969509], [1.75002, 4.569265, 28.344764], [1.75002, 4.569265, 36.503239], [1.75002, 4.569265, 44.661714], [4.541417, 3.950543, 27.493955], [4.541417, 3.950543, 35.65243], [4.541417, 3.950543, 43.810905], [5.136622, 5.477714, 21.879805], [5.136622, 5.477714, 30.03828], [5.136622, 5.477714, 38.196755], [5.136622, 5.477714, 46.35523], [3.455855, 2.698874, 30.03828], [3.455855, 2.698874, 38.196755], [3.455855, 2.698874, 46.35523], [-0.0, -0.0, 23.919424], [-0.0, -0.0, 32.077899], [-0.0, -0.0, 40.236374], [2.832, 2.832, 23.919424], [2.832, 2.832, 32.077899], [2.832, 2.832, 40.236374], [2.832, 2.832, -0.0], [-0.0, -0.0, 27.998662], [-0.0, -0.0, 36.157137], [-0.0, -0.0, 44.315612], [2.832, 2.832, 27.998662], [2.832, 2.832, 36.157137], [2.832, 2.832, 44.315612], [2.871675, 5.441074, 25.959043], [2.871675, 5.441074, 34.117518], [2.871675, 5.441074, 42.275993], [5.603967, 2.647236, 25.959043], [5.603967, 2.647236, 34.117518], [5.603967, 2.647236, 42.275993], [2.792325, 0.222926, 21.879805], [2.792325, 0.222926, 30.03828], [2.792325, 0.222926, 38.196755], [2.792325, 0.222926, 46.35523], [0.060033, 3.016764, 30.03828], [0.060033, 3.016764, 38.196755], [0.060033, 3.016764, 46.35523]]}, "structure_after_relaxing_A": {"symbols": ["O", "O", "O", "O", "O", "O", "O", "O", "O", "O", "O", "O", "O", "O", "O", "O", "O", "O", "O", "O", "O", "O", "O", "O", "O", "O", "O", "O", "O", "O", "O", "O", "O", "Hf", "Hf", "Hf", "Hf", "Hf", "Hf", "Hf", "Hf", "Hf", "Hf", "Hf", "Ca", "Ca", "Ca", "Ca", "Ca", "Ca", "Ca", "Ca", "Ca", "Ca", "Ca", "O", "O", "O", "O", "O", "O", "O", "O", "O", "O", "O", "O", "O", "O", "O", "O", "O", "O", "O", "O", "O", "O", "O", "O", "O", "O", "O", "O", "O", "O", "O", "O", "O", "O", "O", "O", "O", "O", "O", "Sc", "Sc", "Sc", "Sc", "Sc", "Sc", "Sc", "Sc", "Sc", "Sc", "Sc", "Sc", "Sc", "La", "La", "La", "Bi", "Bi", "Bi", "La", "La", "La", "La", "Bi", "Bi", "Bi"], "cell": [[5.664, 0.0, 0.0], [0.0, 5.664, 0.0], [0.0, 0.0, 48.394849]], "positions": [[1.113463, 1.679827, 47.887846], [1.139084, 1.691639, 7.525431], [1.138703, 1.694729, 15.475865], [3.971084, 1.140361, 8.387155], [3.973768, 1.145701, 16.349909], [1.702818, 4.531905, 47.984542], [1.692916, 4.523639, 7.525431], [1.695267, 4.528923, 15.48911], [4.524916, 3.972361, 8.387155], [4.524558, 3.976357, 16.336216], [0.58554, 0.236949, 1.98532], [0.582829, 0.210677, 9.945366], [0.58326, 0.229253, 17.898681], [2.241851, 3.043037, 2.008171], [2.249171, 3.042677, 9.945366], [2.240308, 3.034072, 17.894217], [1.136999, 1.689464, 4.417905], [1.139084, 1.691639, 12.365301], [1.146123, 1.685559, 20.354153], [3.971568, 1.137691, 3.538254], [3.971084, 1.140361, 11.503577], [3.955308, 1.12903, 19.49411], [1.68874, 4.525415, 4.411103], [1.692916, 4.523639, 12.365301], [1.695184, 4.530123, 20.275708], [4.529485, 3.973202, 3.55016], [4.524916, 3.972361, 11.503577], [4.498325, 3.996543, 19.410088], [5.077638, 5.456013, 5.96843], [5.081171, 5.453323, 13.923512], [3.415856, 2.619016, 5.970771], [3.414829, 2.621323, 13.923512], [3.404217, 2.712395, 21.872428], [-0.023539, -0.043537, 0.040256], [0.0, 0.0, 7.956293], [-2.2e-05, 0.004265, 15.909036], [2.832, 2.832, 7.956293], [2.832215, 2.832218, 15.908727], [-0.004135, 0.002567, 3.988025], [0.0, 0.0, 11.934439], [-0.006879, -0.005247, 19.883956], [2.828608, 2.830513, 3.968088], [2.832, 2.832, 11.934439], [2.836532, 2.836739, 19.885586], [2.878935, 5.390436, 1.977977], [2.889941, 5.410845, 9.945366], [2.8864, 5.404983, 17.892827], [5.619273, 2.582785, 2.008384], [5.606059, 2.578845, 9.945366], [5.60968, 2.588973, 17.885591], [2.769844, 0.256153, 5.964887], [2.774059, 0.253155, 13.923512], [0.054907, 3.084584, 5.967367], [0.057941, 3.085155, 13.923512], [0.058575, 3.073467, 22.030216], [1.170522, 1.658621, 23.464083], [1.122583, 1.713457, 31.573192], [1.123419, 1.713745, 39.734913], [3.910864, 1.065813, 24.240133], [3.91398, 1.094735, 32.424002], [3.91812, 1.095616, 40.583638], [3.936386, 1.067157, 0.35479], [1.714116, 4.525669, 23.568533], [1.75002, 4.569265, 31.731796], [1.753048, 4.570171, 39.894161], [4.555242, 3.929222, 24.400072], [4.541417, 3.950543, 32.582606], [4.543255, 3.950709, 40.743483], [4.565458, 3.9359, 0.421886], [0.524396, 0.149577, 25.974568], [0.527378, 0.186286, 34.117518], [0.528526, 0.186522, 42.276186], [2.216227, 2.975502, 25.96847], [2.208145, 2.965126, 34.117518], [2.21059, 2.959976, 42.276511], [1.127816, 1.705432, 28.511614], [1.122583, 1.713457, 36.661844], [1.131996, 1.700533, 44.823656], [3.902494, 1.079556, 27.664774], [3.91398, 1.094735, 35.811034], [3.921189, 1.089987, 43.968205], [1.746878, 4.559727, 28.356278], [1.75002, 4.569265, 36.503239], [1.757228, 4.570165, 44.650548], [4.543951, 3.943516, 27.49055], [4.541417, 3.950543, 35.65243], [4.544216, 3.949612, 43.814791], [5.147782, 5.423523, 21.878493], [5.13613, 5.473074, 30.042915], [5.136622, 5.477714, 38.196755], [5.151695, 5.517741, 46.370019], [3.45886, 2.699427, 30.041798], [3.455855, 2.698874, 38.196755], [3.455092, 2.672667, 46.355087], [0.021131, 0.01905, 23.945443], [0.0, 0.0, 32.077899], [0.001198, -0.000699, 40.233761], [2.813717, 2.816649, 23.915785], [2.832, 2.832, 32.077899], [2.833351, 2.830895, 40.236952], [2.851299, 2.825582, 0.063263], [9.4e-05, 0.001271, 28.004321], [0.0, 0.0, 36.157137], [0.007748, -0.00807, 44.304151], [2.835028, 2.8263, 28.00498], [2.832, 2.832, 36.157137], [2.83829, 2.830355, 44.321691], [2.874884, 5.434474, 25.969303], [2.871675, 5.441074, 34.117518], [2.874979, 5.437862, 42.275213], [5.615602, 2.675739, 25.940929], [5.603967, 2.647236, 34.117518], [5.607296, 2.643971, 42.273232], [2.788375, 0.227887, 22.002705], [2.79322, 0.222066, 30.039264], [2.792325, 0.222926, 38.196755], [2.788077, 0.227825, 46.342858], [0.065187, 3.018283, 30.035927], [0.060033, 3.016764, 38.196755], [0.056649, 2.978671, 46.365325]]}}, "run_times": ["r²SCAN relaxation of a strained layer in the DFT code, 4 runs (20 atoms): 38 to 126 s each on 16 vCPUs (AMD EPYC, Intel Xeon).", "r²SCAN bands and permittivity of a strained layer in the DFT code, 2 runs (20 atoms): 138 to 250 s each on 16 vCPUs (Intel Xeon).", "r²SCAN, HSE06, dielectric-dependent hybrid and spin–orbit levels of a strained layer in the DFT code, 2 runs (20 atoms): 172 to 495 s each on 16 vCPUs (AMD EPYC).", "r²SCAN relaxation of the superlattice (120 atoms): 390 s on 16 vCPUs (Intel Xeon)."]}